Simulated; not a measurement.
{"formula": "AgHg2AlSe4", "space_group": "I-42m", "property": "quasiparticle band gap", "method": {"name": "G₀W₀ from r²SCAN with the DFT code's correction for the incomplete basis, without phonons or spin–orbit coupling, but for the values that name the coupling", "program": "The DFT code, with the basis correction from", "known_error": "In our tests on 29 compounds of Ag, G₀W₀ from r²SCAN with the basis correction and the self-energy's diagonal alone missed 16 measured band gaps by 0.2 eV on average (by 7% in the median) and by 0.4 at worst, and was too wide in 4 and too narrow in 12. It lay from 0.27 eV below to 0.70 eV above the 13 measured optical gaps, which excitons can lower, and differed from them by 9% in the median. Spin–orbit coupling was included in those tests."}, "notes": ["For the gap with spin–orbit coupling, each band edge is moved as the coupling moves it in r²SCAN.", "Coordinates of k are in the reciprocal axes of the conventional cell."], "caution": "Some of these results are doubtful; see the notes after them.", "structure": {"cell": {"a": 6.065, "c": 11.549}, "sites": [["Ag", "2a", 0, 0, 0], ["Hg", "4d", 0, 0.5, 0.25], ["Al", "2b", 0, 0, 0.5], ["Se", "8i", 0.233, 0.233, 0.3857]], "relaxed_in": "r²SCAN+rVV10", "starting_structure": "a calculated one from the Alexandria database"}, "values": {"band_gap_eV": 1.1, "gap_type": "direct, or nearly so", "valence_top_at": "Γ", "conduction_bottom_at": "Γ", "least_direct_gap_eV": 1.1, "numerical_error_eV": 0.26, "quasiparticle_weight_at_valence_top": 0.73, "quasiparticle_weight_at_conduction_bottom": 0.76, "gap_between_the_same_states_in_r²SCAN_eV": 0.46, "gap_between_the_same_states_with_bare_exchange_eV": 6.0, "band_gap_with_spin_orbit_eV": 1.05, "least_direct_gap_with_spin_orbit_eV": 1.05}, "ground_state": {"method": "r²SCAN+rVV10", "program": "dft", "energy_above_hull_meV_per_atom": 17, "band_gap_eV": 0.43, "band_gap_with_spin_orbit_eV": 0.37, "magnetic_order": "none"}, "notes_on_the_results": {"notes": ["G₀W₀ starts from r²SCAN without rVV10, whose gap on this structure is 0.46 eV.", "Other k-points, in another valley or along a flat band, lie so near an edge in energy that whether the gap is direct is too close to tell. Taken at face value, the valence band is 0.04 eV lower at a point near k = (0.2, 0, 0.33) than at Γ.", "On 128 k-points, with the screening and the empty bands cut off at 100 eV, G₀W₀'s gap is an unconverged 0.87 eV between the final edge states. Extrapolating the mesh, from 64 and 128 points, changes that by +0.07 eV. The DFT code's own correction for the incomplete basis, taken from two further runs on that finer mesh, one without it and one with it and with the program's own choice of bands and screening cutoff, changes it by +0.17 eV. The numerical error is about ±0.26 eV, mostly from the basis. The basis's share of that error isn't measured for this crystal, but is taken as 40% of the correction, and at least 0.25 eV.", "The compact d levels of Ag converge very slowly with the basis in GW, so where they form a band edge, the gap rests on the DFT code's correction for that basis, and may be off by a few tenths of an eV.", "With the coupling, r²SCAN's least direct gap is 0.41 eV. Its bands are taken not to be inverted, since the states on the gap's two sides don't exchange their weights on the elements.", "As is usual, this G₀W₀ takes only the self-energy's diagonal, and linearises the quasiparticle equation. The weights Z are from the runs without the basis correction.", "The DFT code gives the quasiparticle levels and their correction for the basis, and our own scripts extrapolate them in k-points and interpolate them onto a denser mesh of k-points."]}, "run_times": {"this_property": ["G₀W₀@r²SCAN quasiparticle energies with their ground state (8 atoms, 32 k-points, 545 bands, 100 eV screening cutoff): 35 s on 4 vCPUs (AMD EPYC).", "G₀W₀@r²SCAN quasiparticle energies with their ground state (8 atoms, 4×4×4 k-mesh, 545 bands, 100 eV screening cutoff): 34 s on 16 vCPUs (AMD EPYC).", "G₀W₀@r²SCAN quasiparticle energies with their ground state (8 atoms, 128 k-points, 545 bands, 100 eV screening cutoff): 24 s on 60 vCPUs (AMD EPYC).", "r²SCAN+rVV10 single point with band energies, 3 runs (8 atoms, 5×5×5 k-mesh): from 8 s (bands at 9 k-points) to 9 s (bands at 10 k-points) on 4 vCPUs, summing to 25 s.", "G₀W₀@r²SCAN quasiparticle energies without the basis correction, with their ground state (8 atoms, 128 k-points, 545 bands, 100 eV screening cutoff): 7.4 min on 4 vCPUs (Intel Xeon).", "G₀W₀@r²SCAN quasiparticle energies with the basis correction, with their ground state (8 atoms, 128 k-points, 343 bands, 100 eV screening cutoff): 5.9 min on 4 vCPUs (Intel Xeon).", "r²SCAN single point, 2 runs (8 atoms): 12 s (75 k-points) and 18 s (200 k-points) on 4 vCPUs (AMD EPYC).", "r²SCAN single point with band energies, 6 runs (8 atoms): from 7 s (75 k-points, bands at 9 k-points) to 31 s (5×5×5 k-mesh, bands at 70 k-points) on 4 vCPUs (AMD EPYC), summing to 90 s.", "r²SCAN+SOC single point with band energies, 2 runs (8 atoms, 75 k-points): 21 s (bands at 9 k-points) and 55 s (with a search for the band edges over many further k-points) on 4 vCPUs.", "Together these used 1.7 vCPU-hours."]}}